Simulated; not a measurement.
{"formula": "Ca4Au3Bi", "space_group": "I4/mmm", "property": "Bader charges", "method": {"name": "r²SCAN, with Bader's analysis of the density", "program": "our DFT code", "known_error": "In our tests on over 100 crystals, our DFT code's and VASP's mean charges of an element differed by 0.01 e in the median, and by about 0.3 e at most, in perchlorates, where our DFT code's match a calculation with all the electrons."}, "notes": ["Sites are numbered by element in the order of the structure's list, and are given only where an element's atoms differ by 0.05 e or more.", "A Bader charge is not an oxidation state: in a salt it's usually smaller, and in an alloy it also counts how the atoms share the space.", "Our own script averages the atoms' charges, and gives any maximum of the density on a bond between two like atoms of a non-metal or metalloid to those atoms.", "Electrons between the atoms, as in an electride, count as an atom's unless the density has a maximum there.", "The values leave out spin–orbit coupling."], "structure": {"cell": {"a": 5.273, "c": 14.537}, "sites": [["Ca", "8g", 0, 0.5, 0.1302], ["Au", "2a", 0, 0, 0], ["Au", "4e", 0, 0, 0.2451], ["Bi", "2b", 0, 0, 0.5]], "relaxed_in": "r²SCAN", "starting_structure": "a calculated one from the Alexandria database"}, "values": {"mean_charges_e": {"Ca": 1.39, "Au": -1.37, "Bi": -1.46}, "charges_of_unlike_sites_e": {"Au1": -1.19, "Au2": -1.46}, "mean_basin_volumes_Å3": {"Ca": 14.2, "Au": 34.6, "Bi": 41.3}}, "ground_state": {"method": "r²SCAN", "program": "our DFT code", "energy_above_hull_meV_per_atom": 62, "magnetic_order": "none"}, "run_times": {"this_property": ["Our DFT code, r²SCAN single point with Bader charges (8 atoms, 512 k-points): 20 s on 4 vCPUs (AMD EPYC)."]}}